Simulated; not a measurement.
{"formula": "Zn2ZrF8", "space_group": "C2/m", "property": "relaxed structure and formation energy", "method": {"name": "r²SCAN", "program": "dft", "known_error": "On oxides and halides in our tests, it missed measured formation enthalpies by 0.07 eV per atom and volumes by 1% on average. Its competing phases and elements may have used any of our builds. Put on one zero, their energies agreed within 0.13 meV per atom in nine of ten, but about one magnetic run in fifty ended in another state."}, "notes": ["A learned potential took the relaxation's first steps, and DFT finished it. No distortion of lower symmetry was looked for, except any that an order of spins or orbitals brings, so the crystal may be unstable against one.", "The hull is built from a list of measured and predicted phases of these elements, in the same method. Most of those were relaxed by a learned potential and then loosely by DFT, which in a few left the potential's cell as it was.", "In our tests the cohesive energies of 22 transition metals missed by 0.4 eV per atom on average, and a compound carries its elements' errors in proportion.", "A label such as F1 counts that element's sites, in the structure's order.", "The formation energy is relative to hcp Zn, ω-Zr (lower in r²SCAN than its usual form) and F₂ molecules.", "Our list of phases has no other structure of this formula, so none was compared.", "The gap of a halide in r²SCAN is typically 25 to 35% too narrow, by our tests."], "values": {"formation_energy_eV_per_atom": -3.181, "energy_above_hull_meV_per_atom": 71, "cohesive_energy_eV_per_atom": 4.6, "band_gap_eV": 5.36, "gap_is_direct": false, "least_direct_gap_eV": 5.64, "density_g_per_cm3": 4.45, "volume_Å3_per_atom": 12.68, "magnetic_order": "none", "dimensions_of_bonding": 3, "is_polar": false, "nearest_neighbours_Å": {"Zn–F": 1.95, "Zr–F": 2.02}, "neighbours": {"Zn": "6 F at 1.95 to 2.20 Å [ZnF₆ octahedron, uneven bonds, angles 84 to 102°]", "Zr": "6 F at 2.02 Å [ZrF₆ octahedron, angles 85 to 95°]", "F1": "1 Zn at 1.95 Å and 1 Zr at 2.02 Å (Zn–F–Zr 149°)", "F2": "3 Zn (1 at 2.01, 1 at 2.09 and 1 at 2.20 Å)", "F3": "1 Zr at 2.02 Å and 1 Zn at 2.03 Å (Zr–F–Zn 142°)"}, "shortest_distances_of_other_pairs_Å": {"Zn–Zn": 3.03, "Zn–Zr": 3.83}, "lowest_mixture_of_other_formulas": [{"formula": "ZnF2", "space_group": "P4_2/mnm", "share_of_atoms": 0.545, "formation_energy_eV_per_atom": -2.591, "structure_is_from": "the Materials Project"}, {"formula": "ZrF4", "space_group": "P2_1/c", "share_of_atoms": 0.455, "formation_energy_eV_per_atom": -4.045, "structure_is_from": "the Materials Project"}], "energy_above_that_mixture_meV_per_atom": 71}, "structure": {"cell": {"a": 9.373, "b": 6.984, "c": 4.269, "beta": 93.48}, "sites": [["Zn", "4i", 0.3813, 0, 0.7248], ["Zr", "2a", 0, 0, 0], ["F", "4i", 0.1735, 0, 0.7431], ["F", "4i", 0.4041, 0, 0.2419], ["F", "8j", 0.1009, 0.2109, 0.2482]], "relaxed_in": "r²SCAN", "before_relaxation": {"source": "a calculated one from the Alexandria database", "space_group": "C2/m", "cell": {"a": 9.482, "b": 7.099, "c": 4.404, "beta": 93.78}, "sites": [["Zn", "4i", 0.3811, 0, 0.7198], ["Zr", "2a", 0, 0, 0], ["F", "4i", 0.1729, 0, 0.7451], ["F", "4i", 0.4051, 0, 0.2455], ["F", "8j", 0.1015, 0.2098, 0.2449]]}}, "notes_on_the_results": {"notes": ["Through its 6 F, Zn shares edges with 2 Zn, and corners with 2 Zn (Zn–F–Zn 169°) and 3 Zr. Through its 6 F, Zr shares corners with 6 Zn.", "No moments survive from a start with parallel spins.", "The band gap is indirect, from a point near k = (0.61, 0, 0.43) to Γ. The least direct gap lies at Γ. Here k is in the reciprocal axes of the conventional cell."]}, "run_times": {"relaxation_and_ground_state": ["The learned potential PET-MAD, first guess at the structure, which DFT may not use (11 atoms): 16 s on 4 vCPUs (AMD EPYC).", "r²SCAN single point, 2 runs (11 atoms): 10 s (72 k-points, spin-polarised) and 15 s (288 k-points) on 4 vCPUs (AMD EPYC).", "r²SCAN relaxation (11 atoms, 72 k-points, 4 steps): 9 s on 4 vCPUs (AMD EPYC).", "r²SCAN single point with band energies, 3 runs (11 atoms, 72 k-points): from 9 s (bands at 30 k-points) to 17 s (bands at 130 k-points) on 4 vCPUs (AMD EPYC), summing to 37 s.", "Together these used 5.8 vCPU-minutes."]}}